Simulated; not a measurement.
{"formula": "Ca3Ag9Al2", "space_group": "Immm", "property": "electric field gradients and quadrupole couplings", "method": {"name": "r²SCAN", "program": "dft", "known_error": "In our tests on 74 crystals, 83 quadrupole couplings of various elements lay typically 10% from the measured ones, and within 25% four times in five, though small ones can be far off."}, "notes": ["The gradients are for atoms at rest. Vzz is the tensor's principal value of largest size. A coupling is the size of eQVzz/h, for the isotope's tabulated quadrupole moment Q (Stone, IAEA, INDC(NDS)-0833, 2021). A site's number counts its element's sites in the structure's order."], "caution": "Some of these results are doubtful; see the notes after them.", "values": {"sites": {"Ca1": {"Vzz_1e21_V_per_m2": 0.99, "asymmetry": 0.71, "isotope": "43Ca", "quadrupole_coupling_size_MHz": 0.973, "highest_NQR_line_MHz": 0.197}, "Ca2": {"Vzz_1e21_V_per_m2": -1.28, "asymmetry": 0.09, "isotope": "43Ca", "quadrupole_coupling_size_MHz": 1.26, "highest_NQR_line_MHz": 0.27}, "Ag1": {"Vzz_1e21_V_per_m2": -5.34, "asymmetry": 0.46}, "Ag2": {"Vzz_1e21_V_per_m2": 6.12, "asymmetry": 0.61}, "Ag3": {"Vzz_1e21_V_per_m2": -6.2, "asymmetry": 0.2}, "Al": {"Vzz_1e21_V_per_m2": 1.68, "asymmetry": 0.95, "Vzz_axis": "along b", "isotope": "27Al", "quadrupole_coupling_size_MHz": 5.96, "highest_NQR_line_MHz": 1.59}}}, "structure": {"cell": {"a": 4.526, "b": 9.977, "c": 13.025}, "sites": [["Ca", "2a", 0, 0, 0], ["Ca", "4i", 0, 0, 0.3044], ["Ag", "2d", 0.5, 0, 0.5], ["Ag", "8l", 0, 0.2789, 0.1208], ["Ag", "8l", 0, 0.3616, 0.3297], ["Al", "4h", 0, 0.21, 0.5]], "relaxed_in": "r²SCAN", "starting_structure": "a calculated one from the Alexandria database"}, "ground_state": {"method": "r²SCAN", "program": "dft", "energy_above_hull_meV_per_atom": 59, "magnetic_order": "none"}, "notes_on_the_results": {"notes": ["By Löwdin's projections, Al's p orbital along the axis of Vzz holds 0.86 electrons, and the two across it 0.95 each on average. These counts move charge from anions to cations, so they compare only between sites with like neighbours, and to about 0.03 electron. In our tests an imbalance of under 0.2 electron followed the gradient poorly.", "At Ca1, Ca2, Ag1, Ag2 and Ag3, a coarser mesh of k-points may change the gradient by up to a quarter, or by 0.04 × 10²¹ V/m² where it is small.", "Where the asymmetry is near 1, Vzz's sign and axis say little."]}, "run_times": {"this_property": ["r²SCAN single point with electric field gradients, 2 runs (14 atoms): 18 s (288 k-points) and 36 s (675 k-points) on 16 vCPUs (Intel Xeon).", "r²SCAN single point (14 atoms, 288 k-points): 21 s on 16 vCPUs (Intel Xeon).", "Together these used 20 vCPU-minutes."]}}